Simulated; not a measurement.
{"formula": "Cr5NiIr6", "space_group": "Immm", "property": "magnetic ground state among collinear orders", "method": {"name": "r²SCAN", "program": "dft", "known_error": "On metals of V to Ni other than oxides and halides in our tests, it told rightly whether a magnet has a net moment or is an antiferromagnet in 82 of 96, made strong magnets' net moments 14% too large on average, and gave moments to 13 of 22 that have no magnetic order. Its competing phases and elements may have used any of our builds. Put on one zero, their energies agreed within 0.13 meV per atom in nine of ten, but about one magnetic run in fifty ended in another state."}, "notes": ["The moments are spins alone, and a site's is that within a sphere whose radius is about 0.4 of its atom's shortest bond.", "A label such as Cr1 counts that element's sites, in the structure's order.", "The values with spin–orbit coupling rest on a further run, with no atom moved and the spins started along c. All the others leave it out.", "r²SCAN puts the magnetic metals Cr, Fe and Co too low in energy beside many of their compounds, so one that has been made can seem unstable, most of all where that element is among its competing phases.", "Plain r²SCAN's moments in the antiferromagnetic metals that we tested were about right where the measured ones are large, but 1 to 2 μB too high where those are about 2 μB or less. Plain r²SCAN also gives moments, small or large, to many metals that have no magnetic order.", "r²SCAN's large moments on Cr made several metals' volumes over 5% too large in our tests."], "caution": "Some of these results are doubtful; see the notes after them.", "structure": {"cell": {"a": 3.82, "b": 7.346, "c": 11.445}, "sites": [["Cr", "2a", 0, 0, 0], ["Cr", "4i", 0, 0, 0.3317], ["Cr", "4j", 0.5, 0, 0.1626], ["Ni", "2d", 0.5, 0, 0.5], ["Ir", "4h", 0, 0.2419, 0.5], ["Ir", "8l", 0, 0.2554, 0.165]], "relaxed_in": "r²SCAN", "starting_structure": "a calculated one from the Alexandria database"}, "values": {"magnetic_order": "antiferromagnetic", "kind_of_order_is_decided_in_this_method": true, "net_moment_μB_per_formula_unit": 0.0, "site_moments_μB": {"Cr1": [2.65, -2.65], "Cr2": [2.5, -2.5], "Cr3": [2.61, -2.61], "Ni": [0.38, -0.38], "Ir1": [0.09, -0.09], "Ir2": [0.05, -0.05]}, "with_spin_orbit": {"sizes_of_spin_moments_μB": {"Cr": {"from": 2.5, "to": 2.64}, "Ni": 0.35}}, "without_it_on_the_same_k_points": {"sizes_of_spin_moments_μB": {"Cr": {"from": 2.51, "to": 2.65}, "Ni": 0.34}}, "list_of_orders": [{"order": "the ground state's order (spins opposed in all of the Cr1–Cr3 pairs at 2.67 Å, all of the Cr2–Cr3 pairs at 2.75 Å and none at 3.63 Å)", "energy_meV_per_magnetic_atom": -97}, {"order": "spins opposed in all of the Cr1–Cr3 pairs at 2.67 Å, all of the Cr2–Cr3 pairs at 2.75 Å and half at 3.63 Å", "energy_meV_per_magnetic_atom": -40}, {"order": "spins opposed in half of the Cr1–Cr3 pairs at 2.67 Å, half of the Cr2–Cr3 pairs at 2.75 Å and all at 3.63 Å", "energy_meV_per_magnetic_atom": -21}, {"order": "spins opposed in all of the Cr1–Cr3 pairs at 2.67 Å, none of the Cr2–Cr3 pairs at 2.75 Å and none at 3.63 Å", "energy_meV_per_magnetic_atom": 0}]}, "ground_state": {"method": "r²SCAN", "program": "dft", "energy_above_hull_meV_per_atom": 14}, "notes_on_the_results": {"notes": ["By their coarse meshes of k-points, the list's energies can be several meV off.", "Spins are opposed in all of the Cr1–Cr3 pairs at 2.67 Å and in all of the Cr2–Cr3 pairs at 2.72 Å. The spins form alternating (100) layers, 1.9 Å apart.", "This is the lowest state found from 28 collinear starts. The list's distances and energies, per Cr, are from rougher runs with fewer k-points, on the structure relaxed from parallel spins. With the two compared states relaxed and with the full k-points, this state lies 104 meV per Cr below the state that parallel spins led to. Some spins of a parallel start turned over by themselves, so there is no relaxed parallel state to compare with. The list leaves out further states, from −9.3 up."]}}